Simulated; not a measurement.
{"reaction": "[Sn(H₂PO₄)(H₂O)₄]⁺ + H₂PO₄⁻ ⇌ [Sn(H₂PO₄)₂(H₂O)] + 3 H₂O", "what": "Binding of H₂PO₄⁻, to give Sn(II) with 2 × phosphate, at a net charge of 0", "ligand": {"name": "phosphate", "as_a_neutral_molecule": "H₃PO₄", "SMILES_without_its_movable_protons,_and_with_its_donors_numbered": "[O-:1]P([O-:2])([O-:3])=[O:4]"}, "about": "An equilibrium in water at 25 °C and infinite dilution, of the sort that decides what wet etches, cleans and polishes dissolve and keep in solution. A complex here has one central atom, and is given in its lowest form found, with whatever number of bound waters that has. Ions and ligands are crossed to fill series, so many of these species would really precipitate, polymerise or react further, or form too slowly to be seen, and none of that is considered.", "series": ["Binding of H₂PO₄⁻, to give M(II) with 2 × phosphate, at a net charge of 0", "Binding of L, with a charge of −1, to give Sn(II) with 2 × L, at a net charge of 0", "Binding of H₂PO₄⁻, to give Sn(II) with n × phosphate, at a net charge of +2 − n"], "method": {"solvent": "There are two models of the water, both inside a continuum. The fuller one gives each solute 12 explicit outer waters, beyond any that are bound to its centre. The other has no outer waters. The continuum has no hydrogen bonds, and hydrates small or highly charged ions too weakly, so without outer waters a reaction that neutralises charge is often too favourable by many powers of ten.", "structures": "The learned potential OrbMol-v2, with a cheap continuum and corrections from DFT, searched the number of bound waters, the donors, the protons' places, the shape and the conformation. The lowest forms were then relaxed in B3LYP-D4 by PySCF, in C-PCM water with SMD's radii, with def2-SVP on H to F, def2-TZVP on heavier atoms (less the main groups' f functions), and diffuse functions on N, chalcogens and halogens. They were ranked by their free energy in ωB97M-V, the main method, less 8 kJ/mol for each bound water, which is our estimate of its gain from outer waters. The lowest was given outer waters, as were any close second and any likely form with one or two more bound waters, which may last only among outer ones. The lowest of those was then taken, by that method and the potential's vibrations, or by DFT's own where those were in doubt. It's used in every method. The model with no outer waters uses the form from which that cluster was begun, which needn't be its own lowest. Except under its clusters, a species is described below as it is with no outer waters.", "outer_waters": "The learned potential searched about 250 arrangements of the outer waters on that form, and B3LYP-D4 relaxed the whole of the likeliest cluster in which the solute keeps its protons and ligands. Its vibrations are from one-sided differences of DFT's forces, less the potential's estimate of their anharmonic error. A solute X has the chemical potential of X(H₂O)₁₂, less that of (H₂O)₁₂ at a twelfth of the liquid's concentration. One minimum so stands for the liquid's many arrangements. Bound waters may come off as it relaxes, which leaves more than 12 outer ones, and those further ones are subtracted at water's own chemical potential. The solute's conformation isn't searched again among the waters, so it may keep an inner hydrogen bond that they would really open. A free ligand, or an ion with only water's ligands, usually has the mean of two or three independent searches. Any CCSD(T) value with outer waters is ωB97M-V's, plus what CCSD(T) changes in the reaction without them, in which each proton is for this counted as H₃O⁺ less H₂O. There is none if a species has another form among the waters.", "free_energies": "All methods share the terms for nuclear motion: a rigid rotor with B3LYP-D4's unscaled harmonic vibrations, from differences of its forces, with Grimme's free-rotor entropy for modes under about 100 cm⁻¹. Small imaginary wavenumbers, which waters' nearly free turns often give, count as real. The terms include the spin's multiplicity and the symmetry number, which for a complex and its clusters is that of its donors on the nearest ideal polyhedron, halved if it's chiral and its ligand isn't. A linear complex has the whole molecule's, if that is larger. Other forms, conformers and orbital degeneracy aren't counted. Solutes are at 1 mol/L, and water is the pure liquid.", "energies": "Final energies are single points by PySCF, in the def2-TZVPD basis with density fitting, in SMD's continuum of water at 25 °C, with SMD18's radii for Br and I and at least 2 Å for each metal. Elements past Kr have def2's scalar-relativistic core potentials, and there is no other relativity, no spin–orbit coupling and no counterpoise correction. The second continuum is C-PCM, with 1.2 times the van der Waals radii (1.32 Å for H, and at least 2.4 Å for metals) and no surface tensions. The values in a vacuum are on the same structures. There most ions with two or more negative charges don't bind their last electrons, which only the basis holds in. CCSD(T) is a composite estimate of its basis limit in a vacuum, with ωB97M-V's solvation energy added: Hartree–Fock in quadruple zeta, MP2's correlation extrapolated from triple and quadruple zeta (both by PySCF), and Psi4's DLPNO-CCSD(T) less its local MP2 in triple zeta, with its normal cut-offs, but for a tight one on pairs and looser ones on triples. The bases are jun-cc-pV(n+d)Z for H, B to F and Al to Cl, cc-pwCVnZ for the d block, and aug-cc-pwCVnZ less its highest diffuse shell for the heavier p block, with core potentials from Cu on. The d block's outer cores and the heavier p block's d shells are correlated, and other cores are frozen. On 14 small reactions of ours, the local approximation was 0.014 eV (0.6% of their mean size) from canonical CCSD(T) on average, and at most 0.04 eV (3%), and bound every complex a little too weakly.", "water": "With outer waters, a water molecule's chemical potential is the step from (H₂O)₁₂ to (H₂O)₁₃, by the means of about 16 searches of each. Without them, it's that of one molecule in the continuum, at 55.34 mol/L.", "properties": "Charges, spins and Wiberg's bond orders are of ωB97M-V's orbitals in SMD, in intrinsic atomic orbitals that are built on the free atoms' Hartree–Fock orbitals. The frontier levels are that calculation's too, where the lowest empty one is often a diffuse state, and the dipole is about the centre of mass.", "tests": "Of 464 species that were searched again with twice the starts, 13 came out over 14 kJ/mol lower with outer waters, which is 2.5 powers of ten in a constant, and 13 as much higher. The largest fall was 25 kJ/mol. Of 925 searches of outer waters on ions that had several, 1 ended over 25 kJ/mol above their middle one, or the lower of two. Such a stray is left out, but wouldn't be noticed in a complex with a ligand, which nearly always has only one. In 189 reactions with no outer waters, ωB97M-V/def2-QZVPPD was 2.9 kJ/mol from the main method on average (4.2% of their free energies' mean size). In 189 reactions with no outer waters, ωB97M-V by Psi4 was 0.9 kJ/mol from the main method on average (1.3% of their free energies' mean size).", "runs": "The runs below include those on rival forms, whose warnings needn't apply to the forms that are used."}, "results": [{"model": "with 12 outer waters", "equation": "[Sn(H₂PO₄)(H₂O)₄]⁺ + H₂PO₄⁻ ⇌ [Sn(H₂PO₄)₂(H₂O)] + 3 H₂O", "known_error": "Against 553 binding constants that were measured, or follow from measured constants, ωB97M-V's values with 12 outer waters were 2.5 powers of ten off on average (50% of their mean size), with a mean error of +1.8. The other methods' average misses were: PBE0-D3(BJ) 3.3, r²SCAN-D4 2.9, CCSD(T) 2.5 (on 131). Between like-charged cases that differ only in the ion or the ligand, the 2741 changes were off by 67% of their measured mean size, and 92% of the 1754 of a power of ten or more had the right sign. Within one oxidation state, the 2708 changes were off by 67% of their measured mean size, and 92% of the 1736 of a power of ten or more had the right sign. The check of ωB97M-V, whose marks were 2 powers of ten, 50% and 85%, was missed. For the 270 with a ligand that we class, like this one, as binding by one donor, the mean error was +0.3, with a standard deviation of 1.9. For the 47 with this case's charges, the mean error was +0.0, with a standard deviation of 2.1. For the 15 with this ion, the mean error was +0.1, with a standard deviation of 3.9. For the 30 with this ligand, the mean error was −0.5, with a standard deviation of 2.0.", "scatter": "Independent searches of one solute's outer waters scatter by about 6 kJ/mol, which here is a standard deviation of about 1.5 in the value.", "log₁₀ K of binding": {"ωB97M-V": -0.1, "PBE0-D3(BJ)": 1.9, "r²SCAN-D4": 0.4, "CCSD(T)": 1.7}, "agreement": "The 4 methods differ in sign, and span 2.0. They share the structures and the model of the water, whose errors aren't in that spread."}, {"model": "with no outer waters", "equation": "[Sn(H₂PO₄)(H₂O)₄]⁺ + H₂PO₄⁻ ⇌ [Sn(H₂PO₄)₂(H₂O)] + 3 H₂O", "known_error": "Against 553 binding constants that were measured, or follow from measured constants, ωB97M-V's values with no outer waters were 9.3 powers of ten off on average (185% of their mean size), with a mean error of +9.3. The other methods' average misses were: PBE0-D3(BJ) 10.0, r²SCAN-D4 10.1, LC-ωPBE-D3(BJ) 10.4, CCSD(T) 9.1 (on 188). Between like-charged cases that differ only in the ion or the ligand, the 2741 changes were off by 121% of their measured mean size, and 93% of the 1754 of a power of ten or more had the right sign. Within one oxidation state, the 2708 changes were off by 120% of their measured mean size, and 93% of the 1736 of a power of ten or more had the right sign. The check of ωB97M-V, whose marks were 2 powers of ten, 50% and 85%, was missed. For the 270 with a ligand that we class, like this one, as binding by one donor, the mean error was +6.9, with a standard deviation of 5.1. For the 47 with this case's charges, the mean error was +7.4, with a standard deviation of 4.2. For the 15 with this ion, the mean error was +10.8, with a standard deviation of 7.8. For the 30 with this ligand, the mean error was +6.5, with a standard deviation of 3.8.", "log₁₀ K of binding": {"ωB97M-V": 10.4, "PBE0-D3(BJ)": 11.1, "r²SCAN-D4": 10.5, "LC-ωPBE-D3(BJ)": 12.3, "CCSD(T)": 12.2}, "agreement": "The 5 methods agree in sign, and span 1.9, or 18% of ωB97M-V's value. They share the structures and the model of the water, whose errors aren't in that spread.", "in_another_continuum": {"ωB97M-V in C-PCM": 11.9}}], "free_energy's_parts_kJ_per_mol": {"ωB97M-V energy in a vacuum": -451.5, "ωB97M-V SMD solvation": 414.4, "B3LYP-D4 nuclear motion, with spin and symmetry": -22.4, "total with no outer waters": -59.5, "ωB97M-V change to the model with outer waters": 60.0, "total with 12 outer waters": 0.5}, "species": [{"species": "[Sn(H₂PO₄)(H₂O)₄]⁺", "spin": "singlet", "coordination_number": 5, "shape": "irregular, and nearest to square pyramidal", "opposite_each_other": ["H₂O and H₂O", "H₂O and H₂O"], "bonds_to_the_centre": [{"donor": "phosphoryl O of H₂PO₄", "B3LYP-D4_lengths_Å": [2.188], "ωB97M-V_bond_orders": [0.45]}, {"donor": "H₂O", "B3LYP-D4_lengths_Å": [2.53, 2.536, 2.537, 2.544], "ωB97M-V_bond_orders": [0.25, 0.23, 0.24, 0.23]}], "ωB97M-V_charges_e": {"Sn": 1.2, "H₂PO₄": -0.61, "H₂O, on average": 0.1}, "the_ligands'_movable_protons_are_on": {"phosphoryl O": 2}, "most_positive_proton": {"on": "O", "ωB97M-V_charge_e": 0.442, "B3LYP-D4_bond_length_Å": 0.973}, "ωB97M-V_levels_eV": {"highest filled": -9.986, "lowest empty": 0.594}, "ωB97M-V_dipole_D": 6.17, "ωB97M-V_SMD_solvation_energy_kJ_per_mol": -331.0, "CCSD_T1_diagnostic": 0.013, "B3LYP-D4_zero_point_energy_kJ_per_mol": 352.3, "symmetry_number": 4, "searched": {"relaxations by the learned potential": 660, "constitutions ranked by DFT": 52, "forms that DFT began to relax": 12}, "other_forms": [{"form": "[Sn(H₂PO₄)(H₂O)₃]⁺", "spin": "singlet", "shape": "seesaw", "donors": {"phosphoryl O of H₂PO₄": 1, "H₂O": 3}, "the_ligands'_movable_protons_are_on": {"phosphoryl O": 2}, "free_energy_above_it_with_no_outer_waters_kJ_per_mol": {"ωB97M-V": -7.7, "PBE0-D3(BJ)": -6.5, "r²SCAN-D4": -5.4, "LC-ωPBE-D3(BJ)": -10.9}}, {"form": "[Sn(H₂PO₄)(H₂O)₂]⁺", "spin": "singlet", "shape": "trigonal pyramidal", "donors": {"phosphoryl O of H₂PO₄": 1, "H₂O": 2}, "the_ligands'_movable_protons_are_on": {"phosphoryl O": 2}, "free_energy_above_it_with_no_outer_waters_kJ_per_mol": {"ωB97M-V": 9.8, "PBE0-D3(BJ)": 10.3, "r²SCAN-D4": 16.0, "LC-ωPBE-D3(BJ)": 4.2}}], "forms_compared_with_outer_waters": {"about": "Each is from its own search, and as DFT left it. Their free energies are by ωB97M-V and the learned potential's vibrations, and are unsure by about 10 kJ/mol. ", "forms": [{"form": "[Sn(H₂PO₄)(H₂O)₄]⁺", "spin": "singlet", "shape": "square pyramidal", "donors": {"phosphoryl O of H₂PO₄": 1, "H₂O": 4}, "the_ligands'_movable_protons_are_on": {"phosphoryl O": 2}, "free_energy_kJ_per_mol": 0}, {"form": "[Sn(H₂PO₄)(H₂O)₃]⁺", "spin": "singlet", "shape": "seesaw", "donors": {"phosphoryl O of H₂PO₄": 1, "H₂O": 3}, "the_ligands'_movable_protons_are_on": {"phosphoryl O": 2}, "free_energy_kJ_per_mol": 10}]}, "its_clusters_with_outer_waters": [{"hydrogen_bonds_given_to_the_outer_waters": 8, "hydrogen_bonds_taken_from_them": 5, "ωB97M-V_charge_on_them_e": 0.44, "B3LYP-D4_bonds_to_the_centre_Å": {"phosphoryl O of H₂PO₄": [2.16], "H₂O": [2.38, 2.528, 2.601, 2.846]}, "ωB97M-V_chemical_potential_less_that_with_no_outer_waters_kJ_per_mol": -21.5}]}, {"species": "H₂PO₄⁻", "spin": "singlet", "the_ligands'_movable_protons_are_on": {"phosphoryl O": 2}, "most_positive_proton": {"on": "O", "ωB97M-V_charge_e": 0.425, "B3LYP-D4_bond_length_Å": 0.972}, "ωB97M-V_most_negative_donor's_charge_e": -1.15, "ωB97M-V_levels_eV": {"highest filled": -10.237, "lowest empty": 0.925}, "ωB97M-V_dipole_D": 7.3, "ωB97M-V_SMD_solvation_energy_kJ_per_mol": -314.3, "CCSD_T1_diagnostic": 0.0139, "B3LYP-D4_zero_point_energy_kJ_per_mol": 95.9, "symmetry_number": 1, "searched": {"relaxations by the learned potential": 176, "constitutions ranked by DFT": 1, "forms that DFT began to relax": 2}, "its_clusters_with_outer_waters": [{"hydrogen_bonds_given_to_the_outer_waters": 2, "hydrogen_bonds_taken_from_them": 7, "ωB97M-V_charge_on_them_e": -0.21, "ωB97M-V_chemical_potential_less_that_with_no_outer_waters_kJ_per_mol": -25.5}, {"hydrogen_bonds_given_to_the_outer_waters": 2, "hydrogen_bonds_taken_from_them": 8, "ωB97M-V_charge_on_them_e": -0.24, "ωB97M-V_chemical_potential_less_that_with_no_outer_waters_kJ_per_mol": -30.9}, {"hydrogen_bonds_given_to_the_outer_waters": 2, "hydrogen_bonds_taken_from_them": 6, "ωB97M-V_charge_on_them_e": -0.21, "ωB97M-V_chemical_potential_less_that_with_no_outer_waters_kJ_per_mol": -27.9}]}, {"species": "[Sn(H₂PO₄)₂(H₂O)]", "spin": "singlet", "coordination_number": 3, "shape": "distorted trigonal pyramidal", "bonds_to_the_centre": [{"donor": "phosphoryl O of H₂PO₄", "B3LYP-D4_lengths_Å": [2.16, 2.179], "ωB97M-V_bond_orders": [0.48, 0.47]}, {"donor": "H₂O", "B3LYP-D4_lengths_Å": [2.338], "ωB97M-V_bond_orders": [0.34]}], "ωB97M-V_charges_e": {"Sn": 1.24, "H₂PO₄, on average": -0.68, "H₂O": 0.11}, "the_ligands'_movable_protons_are_on": {"phosphoryl O": 4}, "most_positive_proton": {"on": "O", "ωB97M-V_charge_e": 0.444, "B3LYP-D4_bond_length_Å": 0.974}, "ωB97M-V_levels_eV": {"highest filled": -10.442, "lowest empty": 0.5}, "ωB97M-V_dipole_D": 13.95, "ωB97M-V_SMD_solvation_energy_kJ_per_mol": -138.5, "CCSD_T1_diagnostic": 0.0141, "B3LYP-D4_zero_point_energy_kJ_per_mol": 269.3, "symmetry_number": 1, "searched": {"relaxations by the learned potential": 308, "constitutions ranked by DFT": 32, "forms that DFT began to relax": 9}, "other_forms": [{"form": "[Sn(H₂PO₄)₂(H₂O)₂]", "spin": "singlet", "shape": "seesaw", "donors": {"phosphoryl O of H₂PO₄": 2, "H₂O": 2}, "the_ligands'_movable_protons_are_on": {"phosphoryl O": 4}, "free_energy_above_it_with_no_outer_waters_kJ_per_mol": {"ωB97M-V": 10.1, "PBE0-D3(BJ)": 11.2, "r²SCAN-D4": 9.6, "LC-ωPBE-D3(BJ)": 12.9}}], "B3LYP-D4_harmonic_wavenumbers_cm⁻¹": "66 83 102 112 127 141 158 165 179 200 229 255 265 275 350 370 388 403 426 472 484 500 502 507 513 653 773 806 860 864 903 922 940 976 995 1009 1026 1118 1156 1211 1276 1608 2925 3198 3268 3740 3744 3774", "B3LYP-D4_atoms_Å": "Sn 0.000 0.000 0.000; O -3.690 -2.267 0.420; P -3.322 -0.845 -0.151; O -2.075 -0.330 0.579; O -3.172 -0.848 -1.648; O -4.572 0.053 0.216; O -1.543 -2.836 -2.489; P -0.720 -3.210 -1.183; O 0.141 -2.007 -0.784; O 0.234 -4.378 -1.674; O -1.603 -3.752 -0.105; O -0.894 0.496 -2.102; H -0.983 1.449 -2.277; H 0.929 -4.117 -2.303; H -4.735 0.177 1.168; H -2.209 -2.113 -2.315; H -1.813 0.113 -2.128; H -2.933 -2.927 0.285", "forms_compared_with_outer_waters": {"about": "Each is from its own search, and as DFT left it. Their free energies are by ωB97M-V and the learned potential's vibrations, and are unsure by about 10 kJ/mol. ", "forms": [{"form": "[Sn(H₂PO₄)₂(H₂O)]", "spin": "singlet", "shape": "trigonal pyramidal", "donors": {"phosphoryl O of H₂PO₄": 2, "H₂O": 1}, "the_ligands'_movable_protons_are_on": {"phosphoryl O": 4}, "free_energy_kJ_per_mol": 0}, {"form": "[Sn(H₂PO₄)₂(H₂O)₂]", "spin": "singlet", "shape": "seesaw", "donors": {"phosphoryl O of H₂PO₄": 2, "H₂O": 2}, "the_ligands'_movable_protons_are_on": {"phosphoryl O": 4}, "free_energy_kJ_per_mol": 7}]}, "its_clusters_with_outer_waters": [{"hydrogen_bonds_given_to_the_outer_waters": 3, "hydrogen_bonds_taken_from_them": 4, "ωB97M-V_charge_on_them_e": 0.25, "B3LYP-D4_bonds_to_the_centre_Å": {"phosphoryl O of H₂PO₄": [2.17, 2.188], "H₂O": [2.291]}, "ωB97M-V_chemical_potential_less_that_with_no_outer_waters_kJ_per_mol": -16.7}], "the_first_cluster's_B3LYP-D4_atoms_Å": "Sn 0.000 0.000 0.000; O -3.958 -1.378 -1.044; P -3.387 0.025 -0.609; O -2.143 -0.205 0.270; O -3.036 0.885 -1.814; O -4.562 0.604 0.228; O -1.743 -0.564 -3.662; P -1.006 -1.741 -2.871; O -0.001 -1.090 -1.896; O -0.229 -2.513 -3.981; O -2.002 -2.641 -2.205; O -0.533 1.766 -1.359; H -0.520 2.616 -0.806; H 0.491 -1.989 -4.516; H -4.547 1.633 0.420; H -2.261 0.049 -3.063; H -1.483 1.600 -1.603; H -3.252 -1.954 -1.491; O -1.782 5.504 -1.603; H -1.100 5.634 -2.315; H -2.113 6.386 -1.377; O -2.900 3.277 -4.654; H -3.340 3.467 -3.794; H -3.038 4.072 -5.190; O -3.757 3.579 -1.996; H -3.428 2.658 -1.898; H -2.996 4.182 -1.833; O -2.210 3.187 2.091; H -2.181 3.837 2.808; H -1.523 3.482 1.443; O -0.355 0.740 -5.784; H -0.153 1.547 -5.261; H -0.963 0.257 -5.190; O 2.501 -0.243 -2.892; H 2.466 0.725 -2.871; H 1.635 -0.531 -2.529; O -4.518 3.082 0.670; H -3.687 3.205 1.201; H -4.317 3.438 -0.226; O 1.512 -1.185 -5.287; H 2.033 -0.811 -4.537; H 0.937 -0.431 -5.577; O -0.247 2.928 -4.028; H -0.230 2.490 -3.154; H -1.210 3.054 -4.226; O 0.133 5.590 -3.510; H 0.117 4.622 -3.718; H 1.007 5.755 -3.125; O -0.482 3.903 0.124; H -0.926 4.596 -0.428; H 0.448 4.203 0.272; O 2.126 4.620 0.550; H 2.269 5.577 0.625; H 2.695 4.347 -0.187"}], "run_times": ["a search by a learned potential (OrbMol-v2, with a cheap continuum), with single points by B3LYP-D4 in C-PCM water in PySCF (17 atoms): 226 s on 16 vCPUs (AMD EPYC).", "relaxation of the likeliest forms by B3LYP-D4 in C-PCM water, in PySCF, 2 runs (17 to 23 atoms): 440 to 995 s each on 8 vCPUs (AMD EPYC, Intel Xeon).", "a search by a learned potential (OrbMol-v2, with a cheap continuum), with single points and forces by B3LYP-D4 in C-PCM water in PySCF, 3 runs (17 to 24 atoms): 255 to 857 s each on 16 vCPUs (AMD EPYC).", "a search by a learned potential (OrbMol-v2, with a cheap continuum), with single points by B3LYP-D4 in C-PCM water in PySCF, 2 runs (3 to 7 atoms): 18 to 44 s each on 8 vCPUs (AMD EPYC).", "relaxation of the likeliest forms by B3LYP-D4 in C-PCM water, in PySCF, 2 runs (3 to 7 atoms): 17 to 50 s each on 4 vCPUs (AMD EPYC).", "vibrations by B3LYP-D4 in C-PCM water, in PySCF, 2 runs (3 to 7 atoms): 5 to 67 s each on 4 vCPUs (AMD EPYC).", "def2-TZVPD single points in PySCF, in four functionals in SMD water, and in ωB97M-V also in C-PCM and a vacuum, 13 runs (3 to 21 atoms): 11 to 1,143 s each on 4 vCPUs (AMD EPYC, Intel Xeon).", "vibrations by B3LYP-D4 in C-PCM water, in PySCF, 5 runs (14 to 21 atoms): 211 to 1,060 s each on 16 vCPUs (AMD EPYC, Intel Xeon).", "a search of outer waters by a learned potential (OrbMol-v2, with a cheap continuum), 8 runs (43 to 60 atoms): 651 to 1,909 s each on 32 vCPUs (AMD EPYC, Intel Xeon).", "relaxation with outer waters by B3LYP-D4 in C-PCM water, in PySCF, 6 runs (43 to 56 atoms): 320 to 1,851 s each on 16 vCPUs (AMD EPYC, Intel Xeon).", "def2-TZVPD single points in PySCF, in three functionals in SMD water, 5 runs (53 to 60 atoms): 793 to 1,926 s each on 32 vCPUs (AMD EPYC, Intel Xeon).", "vibrations with outer waters by B3LYP-D4 in C-PCM water, in PySCF, 9 runs (43 to 56 atoms): 1,238 to 4,023 s each on 32 vCPUs (AMD EPYC, Intel Xeon).", "def2-TZVPD single points in PySCF, in three functionals in SMD water, 3 runs (43 atoms): 411 to 801 s each on 16 vCPUs (AMD EPYC).", "relaxation of the likeliest forms by B3LYP-D4 in C-PCM water, in PySCF (24 atoms): 897 s on 16 vCPUs (Intel Xeon).", "a search for forms with more bound waters by a learned potential (OrbMol-v2, with a cheap continuum), with single points by B3LYP-D4 in C-PCM water in PySCF (24 atoms): 85 s on 8 vCPUs (AMD EPYC).", "relaxation with outer waters by B3LYP-D4 in C-PCM water, in PySCF, 2 runs (57 to 60 atoms): 1,617 to 2,548 s each on 32 vCPUs (AMD EPYC)."]}